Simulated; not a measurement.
{"formula": "RbNa2PbF8", "space_group": "P2/m", "property": "refractive index and optical absorption", "method": {"name": "r²SCAN by independent particles, moved to HSE06's gap, without excitons, local fields, phonons or spin–orbit coupling", "program": "dft", "known_error": "We have no test on magnets, and in our tests on 54 other crystals with direct gaps over 1.2 eV, it missed the refractive index measured below the gap by 3% on average."}, "notes": ["In a magnet one shift for all transitions is crude, and those within an ion's own shell, which colour many such crystals, are missing. If p, d or f levels of Pb form a band edge, spin–orbit coupling mixes them, which can brighten a weak or forbidden transition, though not one that parity forbids, and can shrink the spread between polarisations.", "The onsets share the error of HSE06's gap. We have no test on such magnets, and in our tests on 44 magnetic insulators of 3d metals HSE06 missed the measured gap by 0.7 eV on average.", "The remaining notes are on the crystal's structure and ground state.", "Where the moments lie on non-metals, the gap in r²SCAN can be far narrower than a hybrid functional's.", "r²SCAN can choose the wrong magnetic order, or give one to a crystal that really has none."], "caution": "Some of these results are doubtful; see the notes after them.", "structure": {"cell": {"a": 5.051, "b": 7.876, "c": 5.069, "beta": 90.63}, "sites": [["Rb", "1a", 0, 0, 0], ["Na", "2l", 0.5, 0.2764, 0.5], ["Pb", "1b", 0, 0.5, 0], ["F", "2m", 0.4682, 0, 0.3099], ["F", "2n", 0.3261, 0.5, 0.2546], ["F", "4o", 0.1595, 0.3058, 0.7756]], "relaxed_in": "r²SCAN", "starting_structure": "a calculated one from the Alexandria database"}, "values": {"refractive_index_at_long_wavelengths": 1.44, "electronic_permittivity": 2.07, "refractive_index_at_589_nm": 1.45, "refractive_index_at_589_nm_by_polarisation": {"at 12° from a": 1.4, "along b": 1.42, "at 12° from c": 1.53}, "birefringence_at_long_wavelengths": 0.112, "birefringence_at_589_nm": 0.13, "abbe_number": 39, "onset_of_direct_absorption_at_1_per_μm_eV": 4.56, "onset_above_band_gap_eV": 0.04, "onset_of_direct_absorption_at_10_per_μm_eV": 4.88, "direct_absorption_at_589_nm_per_μm": 0, "efficiency_of_an_ideal_solar_cell_0.5_μm_thick_by_direct_absorption_percent": 0.0}, "ground_state": {"method": "r²SCAN", "program": "dft", "energy_above_hull_meV_per_atom": 24, "magnetic_order": "antiferromagnetic"}, "notes_on_the_results": {"notes": ["Every transition is moved up by 1.98 eV, which makes the least direct gap 4.53 eV, as in HSE06. That is also its band gap, to within 0.02 eV.", "The transition across r²SCAN's least direct gap is forbidden or nearly so: its Kane energy 2|p|²/m is under 0.01 eV. The first transition at that point whose mean Kane energy is 1 eV or more lies 2.89 eV higher.", "Some polarisation reaches 1 per μm at 4.53 eV, but from 6.19 to 6.55 eV none does, and only at 6.75 eV do they all. The first polarisation lies at 24° from a and the last at 33° from c, 82° apart. In between, the strongest absorption falls back to 0.03 per μm, at 6.23 eV.", "Up to 12 eV, the mean ε₂, smoothed by 0.1 eV, has peaks of 0.52 at 4.9 eV, 3.0 at 5.8 eV, 1.0 at 7.4 eV and 2.7 at 9.3 eV.", "A weaker band lies below the main absorption, and the onset at 1 per μm may be either's.", "The remaining notes are on the crystal's structure and ground state.", "The crystal's relaxation began in space group P-1 with 12 atoms in the primitive cell, and ended within 0.03 Å of the higher symmetry of space group P2/m."]}, "run_times": {"this_property": ["HSE06 single point (24 atoms, 16 k-points, spin-polarised): 70 s on 16 vCPUs (Intel Xeon).", "r²SCAN single point with independent-particle optics (24 atoms, 96 k-points, 179 bands, k·p interpolation between the k-points, spin-polarised): 1.9 min on 16 vCPUs (Intel Xeon).", "r²SCAN single point with independent-particle optics (24 atoms, 96 k-points, 1 k-point for the optics, 41 empty bands, spin-polarised): 58 s on 16 vCPUs (Intel Xeon).", "Together these used 65 vCPU-minutes."]}}